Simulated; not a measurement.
{"formula": "CaSO4", "space_group": "P6_422", "property": "relaxed structure and formation energy", "method": {"name": "r²SCAN", "program": "dft", "known_error": "On oxides and halides in our tests, it missed measured formation enthalpies by 0.07 eV per atom and volumes by 1% on average. Its competing phases and elements may have used any of our builds. Put on one zero, their energies agreed within 0.13 meV per atom in nine of ten, but about one magnetic run in fifty ended in another state."}, "notes": ["A learned potential took the relaxation's first steps, and DFT finished it. No distortion of lower symmetry was looked for, except any that an order of spins or orbitals brings, so the crystal may be unstable against one.", "The hull is built from a list of measured and predicted phases of these elements, in the same method. Most of those were relaxed by a learned potential and then loosely by DFT, which in a few left the potential's cell as it was.", "The formation energy is relative to fcc Ca, orthorhombic S₈ and O₂ molecules.", "A real form can lie above another if it is made at high pressure or temperature. DFT can also misrank two forms, as r²SCAN puts rutile above anatase, and hcp Co above bcc.", "The gap in r²SCAN is typically 20 to 30% too narrow, by our tests."], "structure": {"cell": {"a": 6.987, "c": 6.28}, "sites": [["Ca", "3c", 0.5, 0, 0], ["S", "3d", 0.5, 0, 0.5], ["O", "12k", 0.1363, 0.4472, 0.6917]], "relaxed_in": "r²SCAN", "before_relaxation": {"source": "a measured one from the Crystallography Open Database", "space_group": "C222", "cell": {"a": 6.972, "b": 12.078, "c": 6.304}, "sites": [["Ca", "2a", 0, 0, 0], ["Ca", "4k", 0.25, 0.25, 0.3336], ["S", "2d", 0, 0, 0.5], ["S", "4k", 0.25, 0.25, 0.8352], ["O", "8l", 0.0848, 0.2733, 0.6951], ["O", "8l", 0.1158, 0.0713, 0.3548], ["O", "8l", 0.226, 0.1506, 0.9708]]}}, "values": {"formation_energy_eV_per_atom": -2.378, "energy_above_hull_meV_per_atom": 13, "cohesive_energy_eV_per_atom": 5.11, "band_gap_eV": 6.54, "gap_is_direct": true, "least_direct_gap_eV": 6.54, "density_g_per_cm3": 2.55, "volume_Å3_per_atom": 14.75, "magnetic_order": "none", "dimensions_of_bonding": 3, "is_polar": false, "nearest_neighbours_Å": {"S–O": 1.48, "Ca–O": 2.38}, "neighbours": {"Ca": "8 O (4 at 2.38 and 4 at 2.54 Å)", "S": "4 O at 1.48 Å", "O": "1 S at 1.48 Å and 2 Ca at 2.38 and 2.54 Å"}, "lowest_mixture_of_other_formulas": [{"formula": "CaS2O7", "space_group": "P-1", "share_of_atoms": 0.833, "formation_energy_eV_per_atom": -1.92, "structure_is_by_analogy": true}, {"formula": "CaO", "space_group": "Fm-3m", "share_of_atoms": 0.167, "formation_energy_eV_per_atom": -3.219, "structure_is_from": "the Materials Project"}], "energy_above_that_mixture_meV_per_atom": -242}, "measured": ["Measured at an unlisted temperature, as its mirror image in space group P6_222: a = 6.969 Å and c = 6.300 Å (Christensen et al., Chemistry of Materials 20, 2124, 2008; COD 9017401). The relaxed volume is 0.2% larger. In the measured cell, the relaxed fractional coordinates put every atom within 0.01 Å of its measured place, once that is mirrored.", "The calculation began from the structure of COD 9012207 (doi:10.1006/jssc.1995.1260).", "Measured on CaSO4 (Cmcm): cohesive energy 2887.8 kJ/mol (298 K, standard enthalpy of atomisation).", "Measured on CaSO4 (Cmcm): cohesive energy 2887.8 kJ/mol, or 4.9883 eV per atom (298 K, enthalpy of atomisation at 298.15 K).", "Measured: density 2.58 g/cm³ (α-CaSO4 III (soluble anhydrite)).", "Measured: density 2.61 g/cm³ (γ).", "Measured: density 2.61 g/cm³ (soluble anhydrite, 298 K).", "Measured: formation enthalpy -1423.7 kJ/mol (soluble α, 298.15 K).", "Measured: formation enthalpy -1419.3 kJ/mol (soluble β, 298.15 K).", "Measured: formation enthalpy -340.4 kcal/mol, or -2.46 eV/atom (α, soluble).", "Measured: volume 14.72 Å³/atom (diffraction).", "Measured: volume 14.73 Å³/atom (diffraction)."], "notes_on_the_results": {"notes": ["The crystal's relaxation began in space group C222 with 18 atoms in the primitive cell, and ended within 0.03 Å of the higher symmetry of space group P6_422.", "Through its 8 O, Ca shares edges with 4 Ca and 2 S, and corners with 4 S. Through its 4 O, S shares edges with 2 Ca, and corners with 4 Ca.", "The crystal lies 13 meV per atom above another structure of this formula, a measured one (COD 9017811) in space group Cmcm. That structure has a formation energy of −2.392 eV per atom and 12.7 Å³ per atom, and is listed with 12 atoms in its primitive cell. On its own mesh of k-points, that structure's gap is 6.9 eV in r²SCAN.", "The relaxed crystal is itself among the listed phases, one from the Materials Project, and the Materials Project or the COD lists a sample in its space group.", "No moments survive from a start with parallel spins.", "The band gap is direct, at Γ."]}, "run_times": {"relaxation_and_ground_state": ["The learned potential PET-MAD, first guess at the structure, which DFT may not use (18 atoms): 18 s on 4 vCPUs (AMD EPYC).", "r²SCAN single point (18 atoms, 36 k-points, spin-polarised): 16 s on 4 vCPUs (AMD EPYC).", "r²SCAN relaxation (18 atoms, 36 k-points, 7 steps): 16 s on 4 vCPUs (AMD EPYC).", "r²SCAN relaxation (18 atoms, 144 k-points, 2 steps): 8 s on 16 vCPUs (AMD EPYC).", "r²SCAN single point with band energies, 2 runs (18 atoms, 4×4×4 k-mesh): 8 s (bands at 3 k-points) and 24 s (bands at 40 k-points) on 4 vCPUs (AMD EPYC).", "Together these used 7.6 vCPU-minutes."]}}